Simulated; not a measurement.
{"formula": "Pd5SbTe", "space_group": "P4/mmm", "property": "orbital make-up of the electronic states", "method": {"name": "r²SCAN, with Löwdin's projections of the states", "program": "our DFT code", "known_error": "In our tests on 61 crystals, our DFT code and VASP agreed within 0.05 eV on a centre and 1 point on a share nine times in ten, but another choice of orbitals often changes a share by 10 to 60% of itself, and typically moves a centre by 0.1 eV, or by 0.3 for an early metal's d and 0.7 for a metal's p."}, "notes": ["Our DFT code projects the states on free atoms' orbitals, made orthogonal by Löwdin's method, and our own script averages over energy, so counts and shares are approximate.", "A shell's centre is the mean energy of the middle 80% of its filled states, over all its element's atoms, and its marks are the means around their 10% and 90% points. Its count includes its share of the bonds, so a formally empty shell has one too.", "Energies are from the Fermi level, and states are counted down to −12 eV, or −17 for Sb 5s, Sb 5p, Te 5s and Te 5p. A shell may have gaps between its marks, so its centre is a mean and needn't be a level. Weight in a distant band can pull a mark far out, and the centre too.", "Densities of states are of both spins, and are converged to about 5%, except beside narrow peaks and in dips. Those at the Fermi level are averaged over about 0.1 eV, so beside a steep edge they take in its tail.", "The rest of the states lies in shells that aren't named, such as most elements' outer s, or in no orbital, as between the atoms. Most metals' empty p shells aren't projected on, so their neighbours' counts and shares take in part of that weight.", "These states are calculated without spin–orbit coupling, which would split Sb 5p and Te 5p."], "values": {"filled_shells": {"Pd 4d": {"electrons_per_atom": 9.4, "centre_eV": -3.04, "lower_mark_eV": -5.1, "upper_mark_eV": -1.4}, "Sb 5s": {"electrons_per_atom": 1.6, "centre_eV": -10.3, "lower_mark_eV": -11.2, "upper_mark_eV": -3.1}, "Sb 5p": {"electrons_per_atom": 3.2, "centre_eV": -4.53, "lower_mark_eV": -6.4, "upper_mark_eV": -0.6}, "Te 5s": {"electrons_per_atom": 1.7, "centre_eV": -12.97, "lower_mark_eV": -13.4, "upper_mark_eV": -6.7}, "Te 5p": {"electrons_per_atom": 4.1, "centre_eV": -5.01, "lower_mark_eV": -6.7, "upper_mark_eV": -1.1}}, "states_at_the_fermi_level_per_eV_per_atom": 0.57, "mean_states_per_eV_per_atom_in_ranges_from_the_fermi_level": {"−1.5 to 0 eV": 0.66, "−0.3 to 0 eV": 0.65, "0 to 0.3 eV": 0.56, "0 to 1.5 eV": 0.42}, "shares_at_the_fermi_level_percent": {"Pd 4d": 54, "Sb 5p": 18, "Te 5p": 12, "Te 5s": 3, "Sb 5s": 3, "the rest": 11}, "states_at_the_fermi_level_per_eV_per_atom_of_its_element": {"Pd 4d": 0.43, "Sb 5s": 0.11, "Sb 5p": 0.71, "Te 5s": 0.11, "Te 5p": 0.47}}, "structure": {"cell": {"a": 4.246, "c": 6.937}, "sites": [["Pd", "1a", 0, 0, 0], ["Pd", "4i", 0, 0.5, 0.2623], ["Sb", "1c", 0.5, 0.5, 0], ["Te", "1b", 0, 0, 0.5]], "relaxed_in": "r²SCAN", "starting_structure": "a calculated one from the Alexandria database"}, "ground_state": {"method": "r²SCAN", "program": "our DFT code", "energy_above_hull_meV_per_atom": 66, "magnetic_order": "none"}, "notes_on_the_results": {"notes": ["Within 1.5 eV of the Fermi level the density of states, per eV and atom and averaged over about 0.1 eV, is highest (1.42) at −1.35 eV. Within 1.5 eV of the Fermi level it is lowest (0.20) at −0.90 eV."]}, "run_times": {"this_property": ["Our DFT code, r²SCAN single point with density of states (7 atoms, 405 k-points, 2,560-point k-mesh for the density of states): 47 s on 4 vCPUs (AMD EPYC)."]}}